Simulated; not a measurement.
{"formula": "NbO2", "space_group": "I4_1/a", "property": "relaxed structure and ground state", "method": {"name": "PBEsol", "program": "dft", "in_general": "The crystal is relaxed with density functional theory in a plane-wave PAW code, using PBEsol, a GGA functional, with spin. DFT starts from a learned potential's guess (PET-MAD or PET-OMat) where that lies near the starting structure, and from the starting structure too where the guess goes far. A few collinear magnetic orders are tried wherever a moment survives, and the relaxation keeps the starting symmetry unless such an order lowers it. All this is at 0 K, for perfectly ordered crystals, without zero-point energy, spin–orbit coupling, a Hubbard U or long-range dispersion forces."}, "values": {"volume_Å3_per_atom": 11.6, "density_g_per_cm3": 5.96, "formation_energy_eV_per_atom": -2.611, "band_gap_eV": 0.4, "least_direct_gap_eV": 0.53, "magnetic_order": "none"}, "structure": {"origin_choice": 2, "cell": {"a": 13.629, "c": 5.993}, "sites": [["Nb", "16f", 0.1127, 0.1225, 0.4743], ["Nb", "16f", 0.1246, 0.3826, 0.2215], ["O", "16f", 0.0134, 0.3728, -0.0184], ["O", "16f", 0.028, 0.3771, 0.5077], ["O", "16f", 0.1246, 0.0234, 0.7491], ["O", "16f", 0.1259, 0.0126, 0.255]], "relaxed_in": "PBEsol", "starting_structure": "a measured one from the Crystallography Open Database", "before_relaxation": {"space_group": "I4_1/a", "origin_choice": 2, "cell": {"a": 13.7, "c": 5.987}, "sites": [["Nb", "16f", 0.118, 0.125, 0.483], ["Nb", "16f", 0.125, 0.383, 0.234], ["O", "16f", 0.014, 0.37, 0.001], ["O", "16f", 0.029, 0.375, 0.501], ["O", "16f", 0.124, 0.03, 0.743], ["O", "16f", 0.132, 0.016, 0.253]]}}, "measured": ["Measured at an unlisted temperature: a = 13.700 Å and c = 5.987 Å (Arkiv foer Kemi 19, 435, 1962; COD 1538349). The relaxed volume is 0.9% smaller. In the measured cell, the relaxed fractional coordinates put every atom within 0.13 Å of its measured place."], "notes_on_the_results": {"notes": ["Relaxed NbO₂: space group I4_1/a, 48 atoms in the primitive cell, 11.60 Å³ per atom, 5.96 g/cm³", "Neighbours: Nb1 has 6 O at 1.93 to 2.14 Å and 1 Nb at 2.69 Å [NbO₆ octahedron, uneven bonds, angles 79 to 100°]. Nb2 has 6 O at 1.93 to 2.18 Å and 1 Nb at 2.69 Å [NbO₆ octahedron, uneven bonds, angles 77 to 97°]. O1 has 3 Nb (1 at 1.99, 1 at 2.01 and 1 at 2.09 Å). O2 has 3 Nb (1 at 1.93, 1 at 2.11 and 1 at 2.16 Å). O3 has 3 Nb (1 at 1.93, 1 at 2.14 and 1 at 2.18 Å). O4 has 3 Nb (1 at 2.00 and 2 at 2.05 Å).", "Formation energy: −2.611 eV per atom, from bcc Nb (space group Im-3m) and O₂ molecules.", "Magnetism: no moments. No lower state came from starting with parallel or opposed spins.", "Band gap (PBEsol): 0.40 eV, indirect, from a point near k = (0, 0, 0.5) to a point near k = (0.08, 0.08, 0). The least direct gap is 0.53 eV, at a point near k = (0, 0, 0.22). Here k is in the reciprocal axes of the conventional cell."]}, "run_times": {"this_calculation": ["The learned potential PET-MAD, first guess at the structure, which DFT may not use (48 atoms): 16 s on 4 vCPUs (Intel Xeon).", "PBEsol single point, 3 runs (48 atoms, 24 k-points): from 9 s (light settings) to 64 s (spin-polarised, light settings) on 4 vCPUs (AMD EPYC), summing to 1.9 min.", "PBEsol single point, 2 runs (48 atoms): 11 s (96 k-points) and 13 s (81 k-points) on 16 vCPUs.", "PBEsol relaxation (48 atoms, 45 k-points, 14 steps): 2.3 min on 16 vCPUs (Intel Xeon).", "PBEsol single point with band energies, 3 runs (48 atoms, 48 k-points): from 11 s (bands at 15 k-points) to 34 s (bands at 35 k-points) on 16 vCPUs, summing to 67 s.", "Together these used 69 vCPU-minutes."]}}